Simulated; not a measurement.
{"formula": "Cr3AlC", "space_group": "Pm-3m", "property": "electric field gradients and quadrupole couplings", "method": {"name": "r²SCAN", "program": "dft", "known_error": "In our tests on 74 crystals, none a known magnet or with a U, 83 quadrupole couplings lay typically 10% from the measured ones, but small ones can be far off, and in four salts with nearly degenerate d orbitals Fe's Mössbauer splittings were mostly 1.6 to 3 times too large."}, "notes": ["The gradients are for atoms at rest. Vzz is the tensor's principal value of largest size. A coupling is the size of eQVzz/h, for the isotope's tabulated quadrupole moment Q (Stone, IAEA, INDC(NDS)-0833, 2021).", "The gradients are those of the magnetic state, whose order, uneven filling of the orbitals or slight distortion can give a site a gradient or an asymmetry that the structure's symmetry forbids. Where it makes a site's atoms differ, the largest is given. An NQR line leaves out the hyperfine field of that order, which would split it.", "The remaining notes are on the crystal's structure and ground state.", "r²SCAN puts the magnetic metals Cr, Fe and Co too low in energy beside many of their compounds, so one that has been made can seem unstable, most of all where that element is among its competing phases.", "r²SCAN can give a metal moments that are too large, or that the real one lacks, and can choose the wrong order."], "structure": {"cell": {"a": 3.945}, "sites": [["Cr", "3c", 0, 0.5, 0.5], ["Al", "1a", 0, 0, 0], ["C", "1b", 0.5, 0.5, 0.5]], "relaxed_in": "r²SCAN", "starting_structure": "a calculated one from the Alexandria database"}, "values": {"sites": {"Cr": {"Vzz_1e21_V_per_m2": -6.64, "asymmetry": 0.0, "Vzz_axis": "along ⟨100⟩ (towards a neighbouring C)", "isotope": "53Cr", "quadrupole_coupling_size_MHz": 24.1, "highest_NQR_line_MHz": 12.0}, "Al": {"Vzz_1e21_V_per_m2": 0.0}, "C": {"Vzz_1e21_V_per_m2": 0.0}}}, "ground_state": {"method": "r²SCAN", "program": "dft", "energy_above_hull_meV_per_atom": 86, "magnetic_order": "ferromagnetic"}, "notes_on_the_results": {"notes": ["Among the atoms of Cr, Vzz lies along 3 different directions.", "By Löwdin's projections, Cr's d orbitals hold 5.08 electrons, and dxy + dx²−y² − (dxz + dyz)/2 − dz² is +0.19, with z along the axis of Vzz. These counts move charge from anions to cations, so they compare only between sites with like neighbours, and to about 0.03 electron. A positive imbalance makes Vzz more positive, but uneven p orbitals, which aren't counted, often outweigh it."]}, "run_times": {"this_property": ["r²SCAN single point with electric field gradients, 2 runs (5 atoms, spin-polarised): 23 s (3,456 k-points) and 33 s (6,912 k-points) on 4 vCPUs (AMD EPYC).", "r²SCAN single point (5 atoms, 2,048 k-points, spin-polarised): 18 s on 4 vCPUs (AMD EPYC).", "Together these used 4.9 vCPU-minutes."]}}